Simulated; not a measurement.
{"material": "amorphous SiO₂/largely crystalline HfO₂ with an oxide layer of 75% Mo and 25% Ba", "family": "dipole layers between amorphous silica and largely crystalline hafnia", "design": {"dopant": "Mo", "codopant": "Ba", "share": 25}, "added_cations_1e14_per_cm2": {"Ba": 1.81, "Mo": 5.44}, "method": "Learned potentials made this structure. NEP89 quenched the two films, and PET-MAD relaxed them, and then, with every mass set to 25 u, melted the middle of the stack at 5000 K, held it at 3200 K for 4.5 ps, cooled it to 1400 K in 9 ps and then to 100 K, and relaxed it. r²SCAN at 500 eV (PAW, Γ point, dipole correction) then relaxed it for up to 12 steps, towards 0.12 eV/Å. Atoms tagged 0 stayed where the potentials put them, and those tagged 2 moved as one body. The undoped stacks' and crystalline oxides' values were calculated beforehand in the DFT code, with the same PAW files. A threshold shift is the vacuum step of a blank, which is the same stack with a layer of HfO₂, less this stack's.", "check_against_measurements": "This method missed its check: for six elements, differences between mean shifts were 0.32 V off, where 0.25 was allowed and predicting no change gives 0.44. That supports a large change's direction, and not its size. The other quantities are unchecked. No measured shift was compared for Ba. No measured shift was compared for Mo.", "limits": "There is no silicon channel, gate metal or fixed charge, and the layer was put at the interface by hand. The potentials have no explicit long-range electrostatics. PET-MAD's energies favour large dipoles more than r²SCAN's do, so it probably exaggerates differences between layers. The slab's free faces can set its gap. The melt's height is fixed by an assumed volume for each oxide, which the added thickness mostly repeats.", "note": "This is one small glass. Its step scatters from glass to glass by 0.6 to 1.2 V, depending on the layer, so only the mean of many is a prediction. A state's shares are as the DFT code divides it among the atoms, and another division would give other shares.", "zero_of_the_shifts": "The blank only adds HfO₂ to HfO₂, which should shift nothing, yet its vacuum step lies 0.26 ± 0.05 V from that of the stack with no layer, for an unknown cause. So the zero of these shifts is unsure by about that much, and those from the blank were mostly more negative than the measured ones.", "threshold_shift_of_all_cells_V": {"mean": -0.727, "standard_error": 0.089, "cells": 125, "mean_from_the_stack_with_no_layer": -0.458}, "r2SCAN": {"vacuum_step_hafnia_less_silica_eV": -1.734, "slab_gap_eV": 1.825, "highest_filled_state_shares": {"O": 0.96, "Si": 0.04, "Hf": 0.0, "Mo": 0.0, "Ba": 0.0}, "lowest_empty_state_shares": {"O": 0.35, "Si": 0.0, "Hf": 0.06, "Mo": 0.58, "Ba": 0.0}, "threshold_shift_V": 1.28, "largest_force_left_eV_per_angstrom": 0.075, "dopants": {"Ba": {"effective_coordination_number": 6.75, "oxygen_bond_angstrom": 2.843, "share_of_its_oxygens_on_Si": 0.11, "share_of_its_oxygens_on_Hf": 0.67}, "Mo": {"effective_coordination_number": 4.53, "oxygen_bond_angstrom": 1.828, "share_of_its_oxygens_on_Si": 0.17, "share_of_its_oxygens_on_Hf": 0.67}}, "Si_O_Si_bridges": 44, "oxygens_on_one_Si": 8, "O_O_bonds": 0}, "structure_from_the_learned_potentials": {"cell_angstrom": [10.5, 10.5, 31.0], "elements": "O O Si Si Si O O O Si O O Si O O Si O Si O Si Si O O O O O Si O Si O O O O Si O Si Si O O Si O O O O Si O O O O O O Si O O Si O O O O O O Si O Si O Si Si O O O Si Si O O O O O O O Hf O O Hf O Hf O Hf Hf O Hf O Hf Hf O O Hf O O O Hf O O O O O O Hf O O Hf O O Hf O O Hf O Hf O Hf O Hf Hf Hf O Hf O Hf O O O Hf O O O O O O O O O Hf O O Hf Mo O O Mo O O O O O O Ba O O O O Mo O O O O O Mo O O Mo Mo O Ba", "tags": "1110001110011001101110100001111000000010001001111010111100111110101110002211112111212211122112112221222112211121111121111221221112121211221111121111111111111111111111111111", "positions_angstrom": [[5.099, 8.422, 10.38], [9.606, 10.447, 11.092], [0.503, 6.335, 10.992], [5.177, 0.056, 7.018], [10.236, 8.836, 7.403], [8.065, 0.122, 8.717], [4.771, 3.217, 15.02], [1.549, 2.781, 12.605], [6.166, 10.46, 12.717], [1.141, 4.42, 7.797], [4.697, 5.555, 5.837], [0.724, 3.273, 11.293], [5.657, 8.935, 12.962], [2.021, 5.082, 5.432], [1.091, 3.98, 6.231], [1.606, 7.152, 11.796], [5.478, 7.759, 11.832], [6.965, 6.523, 6.98], [8.917, 9.802, 9.833], [4.64, 4.056, 9.393], [0.982, 6.335, 9.447], [5.476, 10.496, 8.58], [7.939, 6.673, 9.361], [4.266, 1.364, 6.618], [8.49, 2.088, 6.988], [3.159, 6.142, 5.963], [2.283, 10.496, 5.647], [5.981, 9.751, 9.963], [0.483, 4.824, 11.522], [1.53, 2.959, 9.927], [5.679, 3.96, 10.607], [9.384, 10.019, 6.608], [2.674, 8.983, 6.161], [4.204, 9.258, 6.738], [2.622, 1.268, 6.631], [8.585, 3.684, 6.644], [8.774, 4.814, 7.824], [2.877, 6.382, 7.55], [2.628, 1.824, 9.543], [6.706, 0.15, 6.411], [2.934, 7.616, 5.279], [1.292, 8.655, 6.992], [10.474, 10.304, 16.779], [8.154, 0.487, 7.139], [1.854, 2.555, 6.052], [7.488, 9.09, 10.288], [3.292, 4.969, 9.592], [6.825, 6.874, 11.787], [4.017, 2.572, 9.144], [9.471, 7.399, 7.211], [5.276, 2.681, 13.6], [7.084, 4.106, 6.053], [8.09, 4.726, 11.216], [2.797, 1.735, 12.45], [5.722, 0.304, 11.182], [6.396, 3.726, 13.093], [10.009, 3.853, 5.798], [5.543, 4.683, 8.201], [4.251, 6.795, 12.283], [9.534, 6.942, 11.296], [8.068, 6.323, 10.927], [7.524, 2.113, 11.521], [2.802, 7.201, 12.853], [2.164, 1.002, 8.19], [6.951, 3.625, 11.559], [2.068, 5.464, 8.613], [2.665, 0.824, 13.759], [2.757, 1.005, 10.965], [5.659, 1.103, 13.741], [8.352, 6.4, 7.843], [6.032, 5.204, 6.727], [10.206, 9.215, 8.984], [9.366, 3.347, 24.077], [1.861, 10.208, 23.458], [1.904, 1.725, 21.971], [2.239, 4.422, 16.012], [5.269, 8.612, 20.428], [8.046, 3.187, 16.487], [3.303, 8.608, 23.906], [3.67, 5.27, 18.112], [6.722, 1.96, 23.254], [8.734, 5.042, 20.409], [9.945, 8.692, 25.721], [5.913, 3.79, 22.89], [1.891, 1.613, 25.383], [3.072, 1.572, 23.72], [8.882, 8.395, 20.338], [5.008, 5.734, 22.903], [3.518, 9.635, 20.404], [4.12, 3.39, 23.872], [8.678, 1.429, 23.872], [0.544, 0.058, 21.745], [7.652, 9.106, 18.828], [6.802, 4.764, 24.617], [6.078, 10.393, 22.675], [10.241, 5.094, 22.106], [9.757, 7.042, 23.835], [7.204, 7.755, 25.648], [5.928, 6.628, 24.696], [9.979, 6.616, 20.197], [9.872, 10.183, 23.581], [1.496, 3.564, 23.583], [1.972, 8.66, 25.536], [7.688, 4.474, 22.064], [4.281, 0.606, 18.996], [0.618, 6.934, 25.296], [1.715, 6.824, 23.598], [6.961, 0.968, 20.876], [5.986, 7.241, 21.673], [2.43, 5.141, 21.828], [1.884, 5.039, 25.606], [5.476, 1.979, 20.0], [7.884, 9.523, 16.204], [7.538, 8.987, 21.966], [8.714, 1.71, 20.16], [3.161, 1.908, 16.959], [8.711, 5.252, 23.837], [7.344, 3.236, 19.564], [1.046, 3.485, 21.51], [2.446, 6.215, 14.111], [0.986, 6.833, 21.626], [3.015, 5.184, 23.897], [0.503, 3.396, 25.277], [9.966, 8.519, 18.385], [8.374, 8.551, 24.243], [9.887, 1.431, 25.564], [1.479, 9.792, 14.267], [7.416, 6.851, 23.25], [9.697, 1.728, 22.046], [7.371, 10.345, 24.24], [4.089, 3.734, 16.714], [9.908, 5.222, 25.618], [0.024, 8.556, 21.679], [5.388, 8.4, 23.459], [4.945, 3.402, 21.164], [2.949, 8.318, 21.929], [3.933, 6.775, 24.958], [4.299, 0.032, 24.144], [1.663, 10.199, 20.16], [9.988, 3.382, 20.081], [1.192, 8.651, 17.365], [4.814, 5.988, 20.356], [7.468, 6.766, 20.398], [0.679, 10.281, 25.17], [8.787, 9.959, 17.567], [0.941, 8.023, 15.392], [4.45, 0.609, 21.543], [3.234, 5.328, 19.843], [2.343, 10.04, 16.136], [8.198, 5.245, 18.323], [4.093, 2.686, 12.499], [2.316, 3.727, 19.849], [5.436, 2.877, 18.069], [3.135, 9.027, 18.239], [5.842, 7.546, 18.032], [7.771, 10.47, 12.953], [10.323, 5.316, 15.236], [8.464, 1.157, 18.149], [5.908, 5.013, 16.816], [3.711, 0.191, 17.237], [9.53, 10.406, 20.268], [10.449, 0.333, 13.562], [2.777, 8.718, 13.335], [8.991, 2.424, 13.759], [2.145, 6.738, 19.863], [1.336, 5.994, 15.612], [1.38, 6.595, 17.324], [5.151, 10.272, 16.474], [9.028, 1.251, 12.462], [7.121, 3.965, 17.673], [9.906, 2.408, 11.243], [0.288, 2.462, 15.411]]}, "structure_after_r2SCAN": {"cell_angstrom": [10.5, 10.5, 31.0], "elements": "O O Si Si Si O O O Si O O Si O O Si O Si O Si Si O O O O O Si O Si O O O O Si O Si Si O O Si O O O O Si O O O O O O Si O O Si O O O O O O Si O Si O Si Si O O O Si Si O O O O O O O Hf O O Hf O Hf O Hf Hf O Hf O Hf Hf O O Hf O O O Hf O O O O O O Hf O O Hf O O Hf O O Hf O Hf O Hf O Hf Hf Hf O Hf O Hf O O O Hf O O O O O O O O O Hf O O Hf Mo O O Mo O O O O O O Ba O O O O Mo O O O O O Mo O O Mo Mo O Ba", "tags": "1110001110011001101110100001111000000010001001111010111100111110101110002211112111212211122112112221222112211121111121111221221112121211221111121111111111111111111111111111", "positions_angstrom": [[5.07, 8.478, 10.411], [9.561, 10.461, 11.118], [0.465, 6.365, 10.948], [5.177, 0.056, 7.018], [10.236, 8.836, 7.403], [8.065, 0.122, 8.717], [4.808, 3.308, 15.115], [1.447, 2.839, 12.578], [6.132, 10.565, 12.706], [1.141, 4.42, 7.797], [4.697, 5.555, 5.837], [0.65, 3.298, 11.235], [5.635, 9.037, 12.986], [2.021, 5.082, 5.432], [1.091, 3.98, 6.231], [1.59, 7.142, 11.759], [5.451, 7.845, 11.871], [6.965, 6.523, 6.98], [8.913, 9.806, 9.836], [4.631, 4.071, 9.391], [0.967, 6.355, 9.414], [5.476, 10.496, 8.58], [7.914, 6.679, 9.358], [4.266, 1.364, 6.618], [8.49, 2.088, 6.988], [3.159, 6.142, 5.963], [2.283, 10.496, 5.647], [5.977, 9.778, 9.967], [0.4, 4.847, 11.452], [1.489, 2.955, 9.9], [5.642, 3.983, 10.628], [9.384, 10.019, 6.608], [2.674, 8.983, 6.161], [4.204, 9.258, 6.738], [2.622, 1.268, 6.631], [8.585, 3.684, 6.644], [8.774, 4.814, 7.824], [2.877, 6.382, 7.55], [2.618, 1.84, 9.547], [6.706, 0.15, 6.411], [2.934, 7.616, 5.279], [1.292, 8.655, 6.992], [10.652, 10.484, 16.756], [8.154, 0.487, 7.139], [1.854, 2.555, 6.052], [7.476, 9.105, 10.293], [3.278, 4.977, 9.606], [6.792, 6.945, 11.806], [3.999, 2.59, 9.134], [9.471, 7.399, 7.211], [5.222, 2.788, 13.648], [7.084, 4.106, 6.053], [8.041, 4.788, 11.256], [2.741, 1.85, 12.487], [5.717, 0.359, 11.161], [6.361, 3.797, 13.118], [10.009, 3.853, 5.798], [5.543, 4.683, 8.201], [4.206, 6.934, 12.373], [9.508, 6.995, 11.282], [8.029, 6.377, 10.935], [7.48, 2.162, 11.537], [2.724, 7.336, 12.85], [2.164, 1.002, 8.19], [6.916, 3.671, 11.583], [2.068, 5.464, 8.613], [2.608, 0.985, 13.835], [2.768, 1.092, 11.015], [5.571, 1.196, 13.72], [8.352, 6.4, 7.843], [6.032, 5.204, 6.727], [10.206, 9.215, 8.984], [9.461, 3.69, 24.228], [1.956, 10.551, 23.609], [2.013, 2.075, 22.134], [2.315, 4.645, 16.099], [5.346, 8.832, 20.474], [8.111, 3.463, 16.651], [3.398, 8.951, 24.058], [3.722, 5.486, 18.236], [6.823, 2.304, 23.419], [8.812, 5.393, 20.543], [10.04, 9.034, 25.873], [6.01, 4.115, 23.045], [1.986, 1.956, 25.534], [3.167, 1.914, 23.871], [8.994, 8.739, 20.502], [5.102, 6.07, 23.055], [3.621, 9.899, 20.508], [4.215, 3.733, 24.024], [8.773, 1.772, 24.024], [0.66, 0.396, 21.903], [7.841, 9.427, 18.922], [6.897, 5.107, 24.769], [6.176, 10.732, 22.837], [10.32, 5.436, 22.266], [9.852, 7.384, 23.987], [7.299, 8.098, 25.799], [6.023, 6.971, 24.848], [10.076, 6.945, 20.339], [9.966, 10.526, 23.733], [1.591, 3.906, 23.735], [2.067, 9.002, 25.688], [7.762, 4.824, 22.19], [4.398, 0.845, 19.105], [0.713, 7.277, 25.448], [1.81, 7.166, 23.749], [7.075, 1.284, 21.025], [6.06, 7.547, 21.804], [2.511, 5.482, 21.976], [1.979, 5.382, 25.757], [5.563, 2.244, 20.132], [8.03, 9.902, 16.337], [7.602, 9.322, 22.102], [8.822, 2.037, 20.297], [3.212, 2.126, 17.083], [8.806, 5.594, 23.989], [7.397, 3.466, 19.653], [1.108, 3.813, 21.673], [2.362, 6.393, 14.147], [1.102, 7.16, 21.764], [3.11, 5.527, 24.049], [0.598, 3.739, 25.429], [10.168, 8.877, 18.555], [8.469, 8.894, 24.394], [9.982, 1.774, 25.716], [1.447, 9.961, 14.372], [7.506, 7.2, 23.4], [9.825, 2.105, 22.193], [7.466, 10.688, 24.392], [4.147, 3.951, 16.782], [10.002, 5.565, 25.769], [0.143, 8.881, 21.844], [5.483, 8.742, 23.611], [5.064, 3.629, 21.341], [3.066, 8.634, 22.089], [4.028, 7.118, 25.109], [4.394, 0.375, 24.296], [1.781, 10.532, 20.337], [10.049, 3.738, 20.22], [1.346, 8.84, 17.476], [4.909, 6.212, 20.484], [7.57, 7.121, 20.553], [0.774, 10.624, 25.322], [8.998, 10.272, 17.672], [0.986, 8.19, 15.509], [4.559, 0.858, 21.657], [3.303, 5.63, 19.954], [2.565, 10.128, 16.201], [8.148, 5.566, 18.489], [3.988, 2.864, 12.605], [2.374, 4.038, 20.02], [5.486, 3.146, 18.191], [3.226, 9.288, 18.387], [6.026, 7.843, 18.114], [7.731, 10.576, 12.996], [10.345, 5.505, 15.422], [8.811, 1.478, 18.274], [5.929, 5.24, 16.867], [3.807, 0.43, 17.336], [9.621, 10.732, 20.487], [10.412, 0.413, 13.592], [2.593, 8.867, 13.283], [9.005, 2.533, 13.72], [2.263, 7.086, 19.993], [1.372, 6.206, 15.712], [1.533, 6.816, 17.434], [5.287, 10.564, 16.619], [9.018, 1.309, 12.463], [7.137, 4.248, 17.793], [9.836, 2.423, 11.168], [0.238, 2.73, 15.43]]}, "run_times": ["melt and quench of 2 cells with the learned potential PET-MAD, 64 runs (172 atoms): 2,215 to 5,011 s each on 4 vCPUs (AMD EPYC, Intel Xeon).", "r²SCAN relaxation, 128 runs (172 atoms): 112 to 2,247 s each on 16 vCPUs (AMD EPYC, Intel Xeon).", "HSE06 single point, 4 runs (172 atoms): 556 to 752 s each on 16 vCPUs (AMD EPYC, Intel Xeon)."]}